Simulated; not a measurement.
{"formula": "Y2Rh9B6", "space_group": "P6/mmm", "property": "Bader charges", "method": {"name": "r²SCAN, with Bader's analysis of the density", "program": "our DFT code", "known_error": "In our tests on over 100 crystals, our DFT code's and VASP's mean charges of an element differed by 0.01 e in the median, and by about 0.3 e at most, in perchlorates, where our DFT code's match a calculation with all the electrons."}, "notes": ["Sites are numbered by element in the order of the structure's list, and are given only where an element's atoms differ by 0.05 e or more.", "A Bader charge is not an oxidation state: in a salt it's usually smaller, and in an alloy it also counts how the atoms share the space.", "Our own script averages the atoms' charges, and gives any maximum of the density on a bond between two like atoms of a non-metal or metalloid to those atoms.", "Electrons between the atoms, as in an electride, count as an atom's unless the density has a maximum there."], "values": {"mean_charges_e": {"Y": 1.86, "Rh": -0.41, "B": -0.01}, "charges_of_unlike_sites_e": {"Rh1": -0.47, "Rh2": -0.38, "B1": 0.03, "B2": -0.03}, "mean_basin_volumes_Å3": {"Y": 15.3, "Rh": 17.1, "B": 7.4}}, "structure": {"cell": {"a": 5.568, "c": 8.519}, "sites": [["Y", "2e", 0, 0, 0.2062], ["Rh", "3f", 0.5, 0, 0], ["Rh", "6i", 0.5, 0, 0.3359], ["B", "2d", "1/3", "2/3", 0.5], ["B", "4h", "1/3", "2/3", 0.1675]], "relaxed_in": "r²SCAN", "starting_structure": "a calculated one from the Materials Project"}, "ground_state": {"method": "r²SCAN", "program": "our DFT code", "energy_above_hull_meV_per_atom": 0, "magnetic_order": "none"}, "run_times": {"this_property": ["Our DFT code, r²SCAN single point with Bader charges (17 atoms, 486 k-points): 55 s on 4 vCPUs (AMD EPYC)."]}}